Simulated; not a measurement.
{"property": "hyperfine couplings of a paramagnetic defect, as ESR and ENDOR would see them", "host": "diamond", "formula": "C", "defect": "N on a site of C next to O on a site of C", "symbol": "N_C–O_C", "charge": 0, "spin_S": "1/2", "method": "Every coupling is calculated by DFT, and not measured, in the plane-wave PAW program VASP 6.6.1 (a patched build), with the tensors as in Szász, Hornos, Marsman and Gali (Phys. Rev. B 88, 075202). Each is under its method's name: the screened hybrid HSE06; DD-PBE0, an unscreened hybrid with a share of 1/ε∞ = 0.173 of exact exchange (with ε∞ from r²SCAN in our DFT code); the meta-GGA r²SCAN; or the GGA PBEsol. With less exact exchange a trapped carrier tends to spread further. The cell has 216 sites, on r²SCAN's lattice from our DFT code, with the Γ point alone, a cutoff of 400 eV and the PAW files C, N and O. The starting structure and the spin came from an earlier search over sites, shapes and spins, in r²SCAN and HSE06 in our DFT code. HSE06 relaxed it at that spin, aiming at forces under 0.05 eV/Å. Each method was then made self-consistent at that one structure and spin, from HSE06's orbitals. The contact term includes VASP's perturbative term for the core's polarisation at C, N and O, which VASP finds with a GGA's potential in every method. The calculation is scalar-relativistic, with no spin–orbit coupling, and so has no g shift and no orbital term. It has no vibrations either. Nuclear spins, moments and abundances are from EasySpin's table, after Stone (IAEA INDC(NDS)-0658 and 0650).", "lab_check": "For nuclei other than transition-metal guests' own, the method passed its check against 73 measured couplings of 45 centres: HSE06's median error in a coupling's size was 7%, with 65 within 30%. DD-PBE0's was 7%, r²SCAN's 10% and PBEsol's 19%. HSE06's median error in 16 measured quadrupole couplings' sizes was 8%, and 58 of 71 centres had the point group of their source's model. Signs weren't checked, and many of the measured values were read from abstracts or from others' tables. Another 8 measured centres have no finished calculation.", "known_error": "In tests in HSE06 on a few centres, the largest coupling of the atom with the most spin changed by up to 7% in a cell twice as large (5 centres, in SiC, AlN, Si₃N₄ and HfO₂), by up to 3% with a higher cutoff and finer grids (9 centres), and by under 1% when relaxed further (10). In the first two of those tests, weaker couplings changed by up to 11% and 6%. All of those were at the Γ point. For five more centres in smaller cells of InGaZnO₄, In₂O₃ and ZnO, three of them at a mean-value point, the higher cutoff and finer grids changed none by over 4%. In narrower gaps the spin reaches further, and the errors are larger: for Se⁺ in Si, in PBEsol, 512 sites on a mesh changed the nearest Si's coupling by about 20%, and a weaker one by over a factor of two. Each PAW file was tested on a few small radicals or free ions, against all-electron X2C in PySCF in the same functional, with the coupling's operator by our own code. Each isotope below has VASP's error in a for the worst test with s-like spin, and for the worst with pure p or d spin, whose a comes from polarisation alone, where there was such a test. Those errors are percentages of the all-electron HSE06 value, and a positive one lies on the side away from zero. With p or d spin, much of r²SCAN's and PBEsol's difference from HSE06 in a is this error in the core's treatment, so b and the atoms' spins compare the functionals more fairly. The field gradients weren't tested in that way. Quadrupole couplings of B, Zn, Ga, Ge and In may be somewhat off. Searching 61 defects again, with three times the random moves, found a lower state at 7 of their 183 stable charges (4%).", "definitions": "Couplings are for H = S·A·I, with the state's whole spin S, and include the sign of the isotope's magnetic moment. The isotropic part a is the contact term. The axial part b is half of the dipolar principal value of largest size, so an axial tensor has a + 2b along its axis and a − b across it. At g = 2, 28.0 MHz splits a line by 1 mT. Vzz is the electric field gradient's principal value of largest size, and η is |Vxx − Vyy|/|Vzz|. In the methods other than HSE06, b and Vzz are from the principal values whose axes lie nearest to HSE06's. An atom's spin is the net spin, in electrons, of all the space that is nearer to it than to any other atom, so a vacancy's is shared among its neighbours. The parts by angular momentum are those within its PAW sphere, which misses much of a diffuse orbital and can take in some of a neighbour's. Places are in Å from the defect's middle. They and the axes are in the Cartesian frame of the primitive cell below. A small v is a vacancy.", "structure_in_HSE06": {"in_words": "One O lies 0.40 Å from a 4-fold site of C, with 2 C at 1.39 Å. One N lies 0.30 Å from a 4-fold site of C, with 3 C at 1.44 to 1.46 Å. Those two atoms are 2.15 Å apart.", "atoms_as_element_x_y_z_spin": ["O 0.73 0.56 0.56 0.10", "N -0.73 -0.56 -0.56 0.01", "C 1.35 -0.37 1.39 0.01", "C 1.35 1.39 -0.37 0.01", "C -1.46 0.44 -1.30 0.00", "C -1.46 -1.30 0.44 0.00", "C 0.29 -1.30 -1.30 0.00", "C -0.71 1.55 1.55 0.65"]}, "spin_on_all_atoms_by_element": {"HSE06": {"C": 0.89, "N": 0.01, "O": 0.1}, "DD-PBE0": {"C": 0.89, "N": 0.01, "O": 0.1}, "r²SCAN": {"C": 0.9, "N": 0.01, "O": 0.1}, "PBEsol": {"C": 0.89, "N": 0.01, "O": 0.11}}, "isotopes": {"¹⁷O": {"I": "5/2", "γ/2π_MHz/T": -5.774, "Q_barn": -0.0256, "natural_abundance_percent": 0.038, "tests_on_radicals": {"with s-like spin": {"all_electron_a_in_HSE06_MHz": -275, "VASP's_error_percent": {"HSE06": 3, "r²SCAN": 15, "PBEsol": 6}}, "with pure p spin": {"all_electron_a_in_HSE06_MHz": -58.8, "VASP's_error_percent": {"HSE06": 5, "r²SCAN": 69, "PBEsol": 19}}, "VASP's_error_in_b_in_HSE06_percent": 2}}, "¹⁴N": {"I": "1", "γ/2π_MHz/T": 3.078, "Q_barn": 0.02044, "natural_abundance_percent": 99.632, "tests_on_radicals": {"with s-like spin": {"all_electron_a_in_HSE06_MHz": 127, "VASP's_error_percent": {"HSE06": 2, "r²SCAN": 13, "PBEsol": 5}}, "with pure p spin": {"all_electron_a_in_HSE06_MHz": 26.2, "VASP's_error_percent": {"HSE06": 6, "r²SCAN": 67, "PBEsol": 22}}, "VASP's_error_in_b_in_HSE06_percent": 3}}, "¹³C": {"I": "1/2", "γ/2π_MHz/T": 10.708, "natural_abundance_percent": 1.07, "tests_on_radicals": {"with s-like spin": {"all_electron_a_in_HSE06_MHz": 288, "VASP's_error_percent": {"HSE06": 1, "r²SCAN": 9, "PBEsol": 5}}, "with pure p spin": {"all_electron_a_in_HSE06_MHz": 83.2, "VASP's_error_percent": {"HSE06": 5, "r²SCAN": 40, "PBEsol": 19}}, "VASP's_error_in_b_in_HSE06_percent": 3}}}, "about_the_shells": "No symmetry was imposed on the runs. The approximate point group has those of the crystal's operations that keep the nearby atoms within 0.07 Å (0.2 Å in a flexible network, if its bonds match), and the main spins and their couplings within 15%, in HSE06 or on a mesh if one was run. Spins and tensors are averaged over it, since the supercell and its k-point often have less symmetry than the defect. Where they split like nuclei by more than that, the group found is too low. A shell is the nuclei of one element that lie about as far from the defect's middle and whose principal values match within about 5% of the largest, by symmetry or by chance. Its values are their mean, and its place, neighbours and axis are those of one of them. Only the defect's own atoms, those with the most spin and the most strongly coupled are given, and none that lies nearly as close to the defect's image in the next cell. The values are for one frozen structure, whose spin can be gathered on fewer atoms than ESR finds. A real centre that hops or tunnels between like distortions shows their average, and one on another of the host's sites may differ.", "approximate_point_group": "Cs", "shells": [{"nucleus": "¹⁷O", "count": 1, "role": "the defect's own", "place_Å": "0.73 0.56 0.56", "from_the_nearest_atom_with_the_most_spin_Å": 2.01, "neighbours": "2 C at 1.39 Å", "spin_on_each_atom": {"HSE06": 0.102, "DD-PBE0": 0.103, "r²SCAN": 0.098, "PBEsol": 0.106}, "spin_in_its_sphere_in_HSE06": {"s": 0.022, "p": 0.067}, "isotropic_a_MHz": {"HSE06": -214, "DD-PBE0": -214, "r²SCAN": -215, "PBEsol": -212}, "core's_part_of_a_in_HSE06_MHz": 8.44, "axial_b_MHz": {"HSE06": -14.8, "DD-PBE0": -14.8, "r²SCAN": -14.2, "PBEsol": -14.5}, "principal_values_in_HSE06_MHz": [-244, -200, -199], "axis_of_b_in_HSE06": "0.65 -0.54 -0.54", "quadrupole_coupling_eQVzz/h_MHz": {"HSE06": -12.9, "DD-PBE0": -12.8, "r²SCAN": -12.8, "PBEsol": -12.0}, "η_in_HSE06": 0.8}, {"nucleus": "¹⁴N", "count": 1, "role": "the defect's own", "place_Å": "-0.73 -0.56 -0.56", "from_the_nearest_atom_with_the_most_spin_Å": 2.98, "neighbours": "3 C at 1.44 to 1.46 Å", "spin_on_each_atom": {"HSE06": 0.005, "DD-PBE0": 0.006, "r²SCAN": 0.006, "PBEsol": 0.009}, "spin_in_its_sphere_in_HSE06": {"s": 0.001, "p": 0.003}, "isotropic_a_MHz": {"HSE06": 3.21, "DD-PBE0": 3.52, "r²SCAN": 3.73, "PBEsol": 5.22}, "core's_part_of_a_in_HSE06_MHz": -0.19, "axial_b_MHz": {"HSE06": 0.44, "DD-PBE0": 0.46, "r²SCAN": 0.47, "PBEsol": 0.61}, "principal_values_in_HSE06_MHz": [4.08, 2.79, 2.76], "axis_of_b_in_HSE06": "0.37 0.66 0.66", "quadrupole_coupling_eQVzz/h_MHz": {"HSE06": -8.12, "DD-PBE0": -8.05, "r²SCAN": -8.11, "PBEsol": -7.55}, "η_in_HSE06": 0.02}, {"nucleus": "¹³C", "count": 1, "role": "the one with the most spin in HSE06", "place_Å": "-0.71 1.55 1.55", "neighbours": "3 C at 1.47 to 1.49 Å", "spin_on_each_atom": {"HSE06": 0.653, "DD-PBE0": 0.639, "r²SCAN": 0.652, "PBEsol": 0.579}, "spin_in_its_sphere_in_HSE06": {"s": 0.038, "p": 0.423}, "isotropic_a_MHz": {"HSE06": 176, "DD-PBE0": 164, "r²SCAN": 221, "PBEsol": 129}, "core's_part_of_a_in_HSE06_MHz": -92.7, "axial_b_MHz": {"HSE06": 77.3, "DD-PBE0": 76.1, "r²SCAN": 79.4, "PBEsol": 69.0}, "principal_values_in_HSE06_MHz": [331, 99.1, 99.0], "axis_of_b_in_HSE06": "0.59 -0.57 -0.57"}, {"nucleus": "¹³C", "count": 2, "place_Å": "-2.35 1.39 3.19", "from_the_nearest_atom_with_the_most_spin_Å": 2.33, "neighbours": "4 C at 1.53 to 1.55 Å", "spin_on_each_atom": {"HSE06": 0.039, "DD-PBE0": 0.039, "r²SCAN": 0.04, "PBEsol": 0.039}, "spin_in_its_sphere_in_HSE06": {"s": 0.007, "p": 0.02}, "isotropic_a_MHz": {"HSE06": 46.1, "DD-PBE0": 45.4, "r²SCAN": 49.5, "PBEsol": 43.7}, "core's_part_of_a_in_HSE06_MHz": -3.44, "axial_b_MHz": {"HSE06": 4.31, "DD-PBE0": 4.27, "r²SCAN": 4.43, "PBEsol": 4.07}, "principal_values_in_HSE06_MHz": [54.7, 41.9, 41.6], "axis_of_b_in_HSE06": "0.60 -0.55 -0.58"}, {"nucleus": "¹³C", "count": 1, "place_Å": "-0.54 3.19 3.19", "from_the_nearest_atom_with_the_most_spin_Å": 2.33, "neighbours": "4 C at 1.53 to 1.55 Å", "spin_on_each_atom": {"HSE06": 0.026, "DD-PBE0": 0.026, "r²SCAN": 0.027, "PBEsol": 0.026}, "spin_in_its_sphere_in_HSE06": {"s": 0.004, "p": 0.013}, "isotropic_a_MHz": {"HSE06": 29.7, "DD-PBE0": 29.0, "r²SCAN": 31.7, "PBEsol": 26.7}, "core's_part_of_a_in_HSE06_MHz": -2.23, "axial_b_MHz": {"HSE06": 3.0, "DD-PBE0": 2.96, "r²SCAN": 3.06, "PBEsol": 2.78}, "principal_values_in_HSE06_MHz": [35.7, 26.9, 26.4], "axis_of_b_in_HSE06": "-0.50 0.61 0.61"}, {"nucleus": "¹³C", "count": 2, "place_Å": "-1.45 2.29 0.52", "from_the_nearest_atom_with_the_most_spin_Å": 1.47, "neighbours": "4 C at 1.47 to 1.55 Å", "spin_on_each_atom": {"HSE06": -0.004, "DD-PBE0": -0.002, "r²SCAN": -0.008, "PBEsol": 0.005}, "spin_in_its_sphere_in_HSE06": {"s": -0.005, "p": -0.02}, "isotropic_a_MHz": {"HSE06": -29.6, "DD-PBE0": -27.4, "r²SCAN": -30.4, "PBEsol": -21.2}, "core's_part_of_a_in_HSE06_MHz": 3.73, "axial_b_MHz": {"HSE06": 1.12, "DD-PBE0": 1.16, "r²SCAN": 1.06, "PBEsol": 1.2}, "principal_values_in_HSE06_MHz": [-31.2, -30.3, -27.4], "axis_of_b_in_HSE06": "0.51 -0.54 0.68"}, {"nucleus": "¹³C", "count": 1, "place_Å": "0.33 2.30 2.30", "from_the_nearest_atom_with_the_most_spin_Å": 1.49, "neighbours": "4 C at 1.49 to 1.55 Å", "spin_on_each_atom": {"HSE06": -0.007, "DD-PBE0": -0.005, "r²SCAN": -0.01, "PBEsol": 0.001}, "spin_in_its_sphere_in_HSE06": {"s": -0.004, "p": -0.018}, "isotropic_a_MHz": {"HSE06": -23.3, "DD-PBE0": -20.9, "r²SCAN": -22.9, "PBEsol": -14.0}, "core's_part_of_a_in_HSE06_MHz": 3.45, "axial_b_MHz": {"HSE06": 0.88, "DD-PBE0": 0.95, "r²SCAN": 0.89, "PBEsol": 1.07}, "principal_values_in_HSE06_MHz": [-24.8, -23.5, -21.5], "axis_of_b_in_HSE06": "0.50 0.61 0.61"}, {"nucleus": "¹³C", "count": 2, "place_Å": "-0.54 3.15 -0.37", "from_the_nearest_atom_with_the_most_spin_Å": 2.51, "neighbours": "4 C at 1.54 to 1.55 Å", "spin_on_each_atom": {"HSE06": 0.011, "DD-PBE0": 0.011, "r²SCAN": 0.012, "PBEsol": 0.011}, "spin_in_its_sphere_in_HSE06": {"s": 0.002, "p": 0.006}, "isotropic_a_MHz": {"HSE06": 15.0, "DD-PBE0": 15.0, "r²SCAN": 16.4, "PBEsol": 15.4}, "core's_part_of_a_in_HSE06_MHz": -0.93, "axial_b_MHz": {"HSE06": 1.45, "DD-PBE0": 1.43, "r²SCAN": 1.48, "PBEsol": 1.34}, "principal_values_in_HSE06_MHz": [17.9, 13.8, 13.2], "axis_of_b_in_HSE06": "0.34 0.79 -0.51"}], "agreement_between_methods": {"about": "Each is against HSE06. The overlap is 1 − Σ|s − s′|/Σ(|s| + |s′|) over all atoms, and is 1 where their spins are the same. The counts and the mean are over the shells above that have a principal value of 5 MHz or more in HSE06, and the mean is of the changes' sizes, in the principal value whose axis lies nearest to that of HSE06's largest.", "DD-PBE0": {"overlap_of_the_atoms'_spins": 0.98, "shells_with_the_same_sign_of_a": "7 of 7", "same_strongest_shell": true, "mean_change_in_the_largest_principal_value_percent": 4}, "r²SCAN": {"overlap_of_the_atoms'_spins": 0.98, "shells_with_the_same_sign_of_a": "7 of 7", "same_strongest_shell": true, "mean_change_in_the_largest_principal_value_percent": 6}, "PBEsol": {"overlap_of_the_atoms'_spins": 0.92, "shells_with_the_same_sign_of_a": "7 of 7", "same_strongest_shell": true, "mean_change_in_the_largest_principal_value_percent": 14}}, "host_crystal": {"space_group": "Fd-3m", "primitive_cell_Å": ["0.0000 1.7799 -1.7799", "-1.7799 -1.7799 0.0000", "0.0000 1.7799 1.7799"], "supercell_matrix": [[-3, 0, 3], [-3, 0, -3], [-3, -6, -3]], "nearest_image_Å": 10.7}, "run_times": ["a rough start in PBEsol or PBEsol+U, an HSE06 relaxation, and the couplings in HSE06 and then in the three other methods, in VASP (216 atoms): 2,549 s on 16 vCPUs (AMD EPYC)."]}